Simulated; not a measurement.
{"formula": "Fe5Ni6Ir", "space_group": "Immm", "property": "magnetocrystalline anisotropy and orbital moments", "method": {"name": "r²SCAN with spin–orbit coupling, in the projected form, by second variation, summed by tetrahedra", "program": "dft", "known_error": "On 20 ferromagnetic metals in our tests, given their measured structures and orders, it had the measured easy direction for 16 and the anisotropy constant within a factor of two for 10, but another order can reverse its sign. r²SCAN has no unique form for spins that can tilt. On 60 random magnets with small cells, in the DFT code but with smearing, older PAW data and coarser k-meshes, the spin–orbit part in its multicollinear form, which we trust less, differed from the projected form's by a median of 21%, and had the other sign for 6. In the projected form, second variation came within 10% of self-consistent runs for 56 of the 58 of those that had both."}, "notes": ["The anisotropy field is 2K/M, the magnetic hardness is √(K/μ₀M²), and the bound on the energy product is for a coercivity as large as that field.", "The anisotropy is for 0 K, and includes the dipolar energy. We haven't tested the orbital moments against measurements.", "An element's sites are numbered as they come in the structure.", "The remaining notes are on the crystal's structure and ground state.", "r²SCAN puts the magnetic metals Cr, Fe and Co too low in energy beside many of their compounds, so one that has been made can seem unstable, most of all where that element is among its competing phases.", "The magnetic orders were compared without spin–orbit coupling, which is strong on Ir, and can change which is lowest.", "r²SCAN can give a metal moments that are too large, or that the real one lacks, and can choose the wrong order."], "caution": "Some of these results are doubtful; see the notes after them.", "structure": {"cell": {"a": 3.582, "b": 7.19, "c": 10.68}, "sites": [["Fe", "2a", 0, 0, 0], ["Fe", "4i", 0, 0, 0.331], ["Fe", "4j", 0.5, 0, 0.1642], ["Ni", "4h", 0, 0.2539, 0.5], ["Ni", "8l", 0, 0.2474, 0.1673], ["Ir", "2d", 0.5, 0, 0.5]], "relaxed_in": "r²SCAN", "starting_structure": "a calculated one from the Alexandria database"}, "values": {"anisotropy_constant_MJ_per_m3": 0.8, "anisotropy_energy_meV_per_magnetic_atom": 0.062, "easy_axis": "c", "hard_axis": "a", "direction_is_clear_of_the_k_point_error": true, "anisotropy_field_T": 1.2, "magnetic_hardness_parameter": 0.6, "bound_on_the_energy_product_kJ_per_m3": 549, "spin_magnetisation_T": 1.66, "orbital_moments_μB": {"spins along c": {"Fe1": 0.049, "Fe2": 0.064, "Fe3": 0.047, "Ni1": 0.034, "Ni2": 0.044, "Ir": 0.108}, "spins along b": {"Fe1": 0.05, "Fe2": 0.072, "Fe3": 0.057, "Ni1": 0.041, "Ni2": 0.045, "Ir": 0.101}}}, "ground_state": {"method": "r²SCAN", "program": "dft", "energy_above_hull_meV_per_atom": 32, "magnetic_order": "ferromagnetic"}, "notes_on_the_results": {"notes": ["Spin–orbit coupling is added to the collinear state by second variation. In r²SCAN the spin moments within atomic spheres are Fe1 2.97, Fe2 3.06, Fe3 3.02, Ni1 0.80, Ni2 0.79, Ir 0.72 μB. The magnetic atoms are taken to be those of Fe1, Fe2, Fe3, Ni1 and Ni2.", "The easiest direction is c. Spins along b cost 0.062 meV per magnetic atom more, and along a, the hardest, 0.213. The barrier between the first two is K = 0.80 MJ/m³, to within about 0.21 from the k-points and how they are summed.", "In meV per magnetic atom, the energy along b less that along c is made of +0.0149 from spin–orbit coupling in second variation with smearing, +0.0332 from removing the smearing and +0.0144 from the dipolar fields between the atoms (without a sample's shape). Half the change in each element's spin–orbit energy is Fe −0.1242, Ni +0.0711, Ir +0.0709. That splits what two elements cause together equally between them, and would add up to the first part if second order were exact. The shares leave out what removing the smearing adds, so they are at best a rough guide to which element causes the anisotropy.", "Orbital moments are means over a site's atoms, projected on orthogonalised (Löwdin) atomic orbitals, in second variation, and positive where parallel to the atom's spin.", "The elements' parts nearly cancel, so second variation may be far off a self-consistent result.", "The dipolar part is summed over the spin density of the run without spin–orbit coupling. It leaves out each atom's field on itself, taking an atom to be all the points that lie nearest to it.", "In its projected form, r²SCAN sees the spin density only along the direction that is being tested, so a tilt of the spins away from that direction has no exchange field.", "The finest k-mesh has 11,664 points. The directions' energies are summed on it by tetrahedra, which have no smearing but converge more slowly with the k-mesh. The density, the spin and orbital moments and the elements' shares have a Gaussian smearing of 0.1 eV. The PAW data and the cutoff, of 627 eV, are the defaults of the DFT code."]}, "run_times": {"this_property": ["r²SCAN single point (12 atoms, 432 k-points, spin-polarised): 49 s on 8 vCPUs (Intel Xeon).", "NumPy and SciPy, dipolar sum over the spin density: 7 s on 8 vCPUs (Intel Xeon).", "r²SCAN single point with force-theorem magnetic anisotropy, continued from the converged state, 2 runs (12 atoms, 432 k-points, spin-polarised): 7.7 min (3,456-point k-mesh for the non-self-consistent bands) and 17 min (11,664-point k-mesh for the non-self-consistent bands) on 8 vCPUs (Intel Xeon).", "Together these used 3.5 vCPU-hours."]}}